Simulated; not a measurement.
{"formula": "MnAl2Se3S", "space_group": "P1", "property": "surface energy and band edges", "of": {"face": "(0 1 0)", "terminations": ["S, with Al at 0.49 Å beneath it as cut", "Se, with Mn at 0.59 Å beneath it as cut"]}, "method": {"name": "r²SCAN on a slab", "program": "dft"}, "notes": ["The cut breaks 2.9 Al–Se (2.40 Å) and 2.9 Mn–S (2.43 Å) bonds per nm², for the two new faces together.", "The slab's two sides differ, so its energy and stress are their means, and any pair of numbers is in the order of the terminations.", "The slab is bare and stoichiometric. A learned potential (PET-OMat) chose its cut.", "The remaining notes are on the crystal's structure and ground state.", "r²SCAN can choose the wrong magnetic order, or give one to a crystal that really has none."], "caution": "Some of these results are doubtful; see the notes after them.", "structure": {"cell": {"a": 5.628, "b": 5.679, "c": 6.631, "alpha": 115.28, "beta": 114.29, "gamma": 90.54}, "sites": [["Mn", "1a", 0, 0, 0], ["Al", "1a", 0.2418, 0.7312, 0.4868], ["Al", "1a", 0.4846, 0.4861, 0.9951], ["Se", "1a", 0.1123, 0.5899, 0.7261], ["Se", "1a", 0.6003, 0.1188, 0.7272], ["Se", "1a", 0.8598, 0.8613, 0.2601], ["S", "1a", 0.3692, 0.389, 0.2463]], "relaxed_in": "r²SCAN", "starting_structure": "a calculated one from the Open Quantum Materials Database", "slab": {"atoms": 56, "thickness_A": 20.0, "surface_cell": {"a": 5.63, "b": 12.09, "gamma": 90.8}}}, "values": {"mean_surface_energy_J_per_m2": null, "ionisation_energy_eV": null, "electron_affinity_eV": null}, "ground_state": {"method": "r²SCAN", "program": "dft", "energy_above_hull_meV_per_atom": 3, "magnetic_order": "antiferromagnetic"}, "notes_on_the_results": {"notes": ["As cut, the slab has an electric field inside, from a polar cut or from charge that passes between its sides, and it wasn't relaxed. Another termination of this face needn't have one. Such a field tilts a slab's levels, and makes its energy depend on its thickness. So its figures are unreliable, and none is given as a value.", "The remaining notes are on the crystal's structure and ground state.", "Without a U, the gap in r²SCAN of a compound with moments on an open d shell can be several times too narrow."], "on_the_method": {"known_error": "None applies, since it gives no value."}}, "run_times": {"this_property": ["The learned potential PET-OMat, first guess at the structure, which DFT may not use (14 atoms): 10 s on 4 vCPUs (AMD EPYC).", "The learned potential PET-OMat, screening and relaxations of candidate slabs, 6 runs (at most 96 atoms): from 65 s (1 face) to 3.5 min (13 faces) on 16 vCPUs, summing to 12 min.", "r²SCAN single point, 34 runs (spin-polarised): from 7 s (14 atoms, 40 k-points) to 8.9 min (70 atoms, 45 k-points, cell with vacuum) on 16 vCPUs, summing to 85 min.", "r²SCAN relaxation in a fixed cell, 2 runs (4 k-points, spin-polarised, cell with vacuum): 77 s (56 atoms, 6 steps) and 3.7 min (84 atoms, 7 steps) on 16 vCPUs.", "r²SCAN single point with band energies (84 atoms, 9 k-points, bands at 14 k-points, spin-polarised, cell with vacuum): 6.3 min on 16 vCPUs (AMD EPYC).", "r²SCAN single point with band energies (14 atoms, 24 k-points, bands at 1 k-point, spin-polarised): 17 s on 4 vCPUs (AMD EPYC).", "HSE06 single point with band energies (14 atoms, 24 k-points, bands at 5 k-points, spin-polarised): 54 s on 16 vCPUs (AMD EPYC).", "HSE06 single point (56 atoms, 4 k-points, spin-polarised, cell with vacuum): 5.5 min on 16 vCPUs (AMD EPYC).", "Together these used 31 vCPU-hours.", "These runs were for 10 cuts of its faces together."]}}